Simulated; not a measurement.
{"formula": "Sc3VFe8", "space_group": "R3m", "property": "relaxed structure and formation energy", "method": {"name": "r²SCAN", "program": "dft", "known_error": "On magnetic metals in our tests, it missed measured formation enthalpies by 0.08 eV per atom and volumes by 2% on average. Its competing phases and elements may have used any of our builds. Put on one zero, their energies agreed within 0.13 meV per atom in nine of ten, but about one magnetic run in fifty ended in another state."}, "notes": ["A learned potential took the relaxation's first steps, and DFT finished it. No distortion of lower symmetry was looked for, except any that an order of spins or orbitals brings, so the crystal may be unstable against one.", "The hull is built from a list of measured and predicted phases of these elements, in the same method. Most of those were relaxed by a learned potential and then loosely by DFT, which in a few left the potential's cell as it was.", "In our tests the cohesive energies of 22 transition metals missed by 0.4 eV per atom on average, and a compound carries its elements' errors in proportion.", "The states at the Fermi level are averaged over about 0.1 eV.", "A label such as Sc1 counts that element's sites, in the structure's order.", "The formation energy is relative to hcp Sc (ferromagnetic in r²SCAN, unlike the real metal; the moments lower that metal by about 40 meV per Sc atom), bcc V and ferromagnetic bcc Fe.", "Our list of phases has no other structure of this formula, so none was compared.", "r²SCAN puts the magnetic metals Cr, Fe and Co too low in energy beside many of their compounds, so one that has been made can seem unstable, most of all where that element is among its competing phases. In our tests, the formation energies of CoSb, Co₂P, Zr₂Co, HfCo₂, FeGe, FeSi and Cr₃Si lay about 0.1 to 0.2 eV per atom above measured ones, but those of Pt's alloys with Cr or Fe (CrPt₃, FePt, FePt₃ and Fe₃Pt) lay about as far below.", "r²SCAN can give a metal moments that are too large, or that the real one lacks, and can choose the wrong order."], "structure": {"cell": {"a": 4.942, "c": 24.196}, "sites": [["Sc", "3a", 0, 0, 0], ["Sc", "3a", 0, 0, 0.1256], ["Sc", "3a", 0, 0, 0.5019], ["V", "3a", 0, 0, 0.6264], ["Fe", "3a", 0, 0, 0.3134], ["Fe", "3a", 0, 0, 0.8136], ["Fe", "9b", 0.1664, 0.8336, 0.8977], ["Fe", "9b", 0.1667, 0.8333, 0.3956]], "relaxed_in": "r²SCAN", "before_relaxation": {"source": "a calculated one from the Alexandria database", "space_group": "R3m", "cell": {"a": 4.883, "c": 23.873}, "sites": [["Sc", "3a", 0, 0, 0], ["Sc", "3a", 0, 0, 0.126], ["Sc", "3a", 0, 0, 0.5025], ["V", "3a", 0, 0, 0.6264], ["Fe", "3a", 0, 0, 0.3134], ["Fe", "3a", 0, 0, 0.8137], ["Fe", "9b", 0.1664, 0.8336, 0.8986], ["Fe", "9b", 0.1675, 0.8325, 0.3953]]}}, "values": {"formation_energy_eV_per_atom": -0.15, "energy_above_hull_meV_per_atom": 4, "cohesive_energy_eV_per_atom": 4.66, "band_gap_eV": 0.0, "states_at_fermi_level_per_eV_per_atom": 0.48, "unenhanced_sommerfeld_coefficient_mJ_per_K2_per_mol_of_atoms": 1.14, "density_g_per_cm3": 6.16, "volume_Å3_per_atom": 14.22, "magnetic_order": "ferrimagnetic", "kind_of_order_is_decided_in_this_method": true, "net_moment_μB_per_formula_unit": 13.54, "dimensions_of_bonding": 3, "is_polar": true, "nearest_neighbours_Å": {"Fe–Fe": 2.45, "Sc–Fe": 2.86, "V–Fe": 2.86}, "neighbours": {"Sc1": "12 Fe (3 at 2.86 and 9 at 2.89 Å), 3 V at 3.02 Å and 1 Sc at 3.04 Å", "Sc2": "12 Fe (3 at 2.90, 6 at 2.91 and 3 at 2.92 Å) and 4 Sc at 3.04 Å", "Sc3": "12 Fe (9 at 2.90 and 3 at 2.94 Å), 1 V at 3.01 Å and 3 Sc at 3.04 Å", "V": "12 Fe (3 at 2.86, 6 at 2.89 and 3 at 2.90 Å) and 4 Sc (1 at 3.01 and 3 at 3.02 Å)", "Fe1": "6 Fe at 2.45 Å, 3 Sc at 2.89 Å and 3 V at 2.90 Å [icosahedron]", "Fe2": "6 Fe (3 at 2.48 and 3 at 2.50 Å) and 6 Sc at 2.90 Å [icosahedron]", "Fe3": "6 Fe (1 at 2.45, 2 at 2.47 and 3 at 2.48 Å), 4 Sc (1 at 2.86, 2 at 2.90 and 1 at 2.92 Å) and 2 V at 2.89 Å [icosahedron]", "Fe4": "6 Fe (1 at 2.45, 4 at 2.47 and 1 at 2.50 Å), 1 V at 2.86 Å and 5 Sc (2 at 2.89, 2 at 2.91 and 1 at 2.94 Å) [icosahedron]"}, "lowest_mixture_of_other_formulas": [{"formula": "ScFe2", "space_group": "Fd-3m", "share_of_atoms": 0.75, "formation_energy_eV_per_atom": -0.164, "structure_is_from": "the Materials Project"}, {"formula": "VFe2", "space_group": "I4/mmm", "share_of_atoms": 0.25, "formation_energy_eV_per_atom": -0.127, "structure_is_by_analogy": true}], "energy_above_that_mixture_meV_per_atom": 4}, "run_times": {"relaxation_and_ground_state": ["The learned potential PET-OMat, first guess at the structure, which DFT may not use (12 atoms): 11 s on 4 vCPUs (AMD EPYC).", "r²SCAN single point (12 atoms, 64 k-points, spin-polarised): 45 s on 4 vCPUs (AMD EPYC).", "r²SCAN relaxation, 2 runs (12 atoms, 256 k-points, spin-polarised): 21 s (5 steps) and 59 s (6 steps) on 16 vCPUs (AMD EPYC).", "r²SCAN single point, 17 runs (12 atoms, 196 k-points, light settings): from 15 s to 45 s (both of those: spin-polarised) on 4 vCPUs (AMD EPYC), summing to 7.6 min.", "r²SCAN single point, 46 runs (spin-polarised): from 12 s to 1.8 min (both of those: 12 atoms, 196 k-points, light settings) on 16 vCPUs (AMD EPYC), summing to 25 min.", "r²SCAN single point with band energies (12 atoms, 500 k-points, bands at 150 k-points, spin-polarised): 37 s on 16 vCPUs (AMD EPYC).", "Together these used 7.7 vCPU-hours."]}}